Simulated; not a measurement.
{"formula": "HfTi2Ni3PdAs4", "space_group": "Pm", "property": "relaxed structure and formation energy", "method": {"name": "r²SCAN", "program": "dft", "known_error": "On compounds other than oxides and halides in our tests, it missed measured formation enthalpies by 0.06 eV per atom and volumes by 1.6% on average. Its competing phases and elements may have used any of our builds. Put on one zero, their energies agreed within 0.13 meV per atom in nine of ten, but about one magnetic run in fifty ended in another state."}, "notes": ["A learned potential took the relaxation's first steps, and DFT finished it. No distortion of lower symmetry was looked for, except any that an order of spins or orbitals brings, so the crystal may be unstable against one.", "The values with spin–orbit coupling rest on a further run, with no atom moved. All the others leave it out.", "The hull is built from a list of measured and predicted phases of these elements, in the same method. Most of those were relaxed by a learned potential and then loosely by DFT, which in a few left the potential's cell as it was.", "In our tests the cohesive energies of 22 transition metals missed by 0.4 eV per atom on average, and a compound carries its elements' errors in proportion.", "The states at the Fermi level are averaged over about 0.1 eV.", "A label such as Ti1 counts that element's sites, in the structure's order.", "The formation energy is relative to hcp Hf, ω-Ti (lower in r²SCAN than its usual form), ferromagnetic fcc Ni, fcc Pd (ferromagnetic in r²SCAN, unlike the real metal; the moments lower that metal by about 10 meV per Pd atom) and black As (not its usual form).", "Our list of phases has no other structure of this formula, so none was compared."], "structure": {"cell": {"a": 6.325, "b": 3.744, "c": 7.161, "beta": 90.45}, "sites": [["Hf", "1a", 0, 0, 0], ["Ti", "1a", 0.4963, 0, 0.8598], ["Ti", "1b", 0.9304, 0.5, 0.379], ["Ni", "1a", 0.0793, 0, 0.6308], ["Ni", "1a", 0.6097, 0, 0.2467], ["Ni", "1b", 0.8335, 0.5, 0.7448], ["Pd", "1b", 0.3165, 0.5, 0.1266], ["As", "1a", 0.2219, 0, 0.3366], ["As", "1a", 0.7, 0, 0.5624], ["As", "1b", 0.2245, 0.5, 0.7763], ["As", "1b", 0.7072, 0.5, 0.0618]], "relaxed_in": "r²SCAN", "before_relaxation": {"source": "a calculated one from the Open Quantum Materials Database", "space_group": "Pm", "cell": {"a": 6.326, "b": 3.766, "c": 7.227, "beta": 90.28}, "sites": [["Hf", "1a", 0, 0, 0], ["Ti", "1a", 0.496, 0, 0.8617], ["Ti", "1b", 0.928, 0.5, 0.3782], ["Ni", "1a", 0.0784, 0, 0.6311], ["Ni", "1a", 0.6091, 0, 0.2474], ["Ni", "1b", 0.8304, 0.5, 0.7444], ["Pd", "1b", 0.3143, 0.5, 0.1271], ["As", "1a", 0.2212, 0, 0.3373], ["As", "1a", 0.6954, 0, 0.5622], ["As", "1b", 0.2265, 0.5, 0.7753], ["As", "1b", 0.7064, 0.5, 0.0615]]}}, "values": {"formation_energy_eV_per_atom": -0.759, "energy_above_hull_meV_per_atom": 27, "cohesive_energy_eV_per_atom": 4.87, "band_gap_eV": 0.0, "states_at_fermi_level_per_eV_per_atom": 0.18, "unenhanced_sommerfeld_coefficient_mJ_per_K2_per_mol_of_atoms": 0.43, "density_g_per_cm3": 8.39, "volume_Å3_per_atom": 15.42, "magnetic_order": "none", "formation_energy_with_spin_orbit_eV_per_atom": -0.758, "band_gap_with_spin_orbit_eV": 0.0, "states_at_fermi_level_with_spin_orbit_per_eV_per_atom": 0.18, "dimensions_of_bonding": 3, "is_polar": true, "nearest_neighbours_Å": {"Ni–As": 2.3, "Pd–As": 2.48, "Ti–As": 2.5, "Hf–As": 2.67}, "neighbours": {"Hf": "5 As (2 at 2.67, 1 at 2.78 and 2 at 2.85 Å), 4 Ni (1 at 2.70, 2 at 2.82 and 1 at 3.05 Å), 2 Pd at 2.88 Å and 4 Ti (1 at 3.30 and 3 at 3.33 Å) [1 more As at 3.65 Å]", "Ti1": "5 As (1 at 2.50, 2 at 2.61 and 2 at 2.71 Å), 4 Ni (1 at 2.86, 2 at 2.96 and 1 at 3.09 Å), 2 Pd at 2.91 Å and 2 Hf at 3.30 and 3.33 Å", "Ti2": "5 As (2 at 2.65, 1 at 2.66 and 2 at 2.72 Å), 5 Ni (1 at 2.69, 2 at 2.76 and 2 at 2.91 Å), 1 Pd at 3.05 Å and 2 Hf at 3.33 Å [1 more As at 3.39 Å]", "Ni1": "4 As (1 at 2.30, 2 at 2.33 and 1 at 2.44 Å), 2 Ni at 2.57 Å, 1 Hf at 2.70 Å and 3 Ti (2 at 2.76 and 1 at 3.09 Å)", "Ni2": "4 As (1 at 2.33, 2 at 2.38 and 1 at 2.54 Å), 2 Pd at 2.77 Å, 3 Ti (1 at 2.86 and 2 at 2.91 Å) and 1 Hf at 3.05 Å [NiAs₄ tetrahedron, angles 89 to 119°]", "Ni3": "4 As (1 at 2.41, 2 at 2.43 and 1 at 2.48 Å), 2 Ni at 2.57 Å, 3 Ti (1 at 2.69 and 2 at 2.96 Å) and 2 Hf at 2.82 Å [NiAs₄ tetrahedron, angles 101 to 113°]", "Pd": "4 As (2 at 2.48, 1 at 2.52 and 1 at 2.57 Å), 2 Ni at 2.77 Å, 2 Hf at 2.88 Å and 3 Ti (2 at 2.91 and 1 at 3.05 Å)", "As1": "2 Ni at 2.30 and 2.54 Å, 2 Pd at 2.48 Å, 2 Ti at 2.65 Å and 1 Hf at 2.78 Å", "As2": "4 Ni (1 at 2.33, 2 at 2.43 and 1 at 2.44 Å) and 3 Ti (1 at 2.50 and 2 at 2.72 Å)", "As3": "3 Ni (2 at 2.33 and 1 at 2.48 Å), 1 Pd at 2.57 Å, 2 Ti at 2.61 Å and 2 Hf at 2.85 Å", "As4": "3 Ni (2 at 2.38 and 1 at 2.41 Å), 1 Pd at 2.52 Å, 3 Ti (1 at 2.66 and 2 at 2.71 Å) and 2 Hf at 2.67 Å"}, "shortest_distances_of_other_pairs_Å": {"Hf–Hf": 3.74, "Ti–Ti": 3.74, "Pd–Pd": 3.74}, "lowest_mixture_of_other_formulas": [{"formula": "Ti3Ni4As4", "space_group": "Pm", "share_of_atoms": 0.667, "formation_energy_eV_per_atom": -0.76, "structure_is_from": "OQMD"}, {"formula": "Hf3Pd4As4", "space_group": "Pm", "share_of_atoms": 0.215, "formation_energy_eV_per_atom": -0.847, "structure_is_from": "OQMD"}, {"formula": "Hf3Ni3As4", "space_group": "I-43d", "share_of_atoms": 0.1, "formation_energy_eV_per_atom": -0.851, "structure_is_from": "Alexandria"}, {"formula": "HfPd5As", "space_group": "P4/mmm", "share_of_atoms": 0.017, "formation_energy_eV_per_atom": -0.684, "structure_is_from": "Alexandria"}, {"formula": "NiPd2As2", "space_group": "Ibam", "share_of_atoms": 0.002, "formation_energy_eV_per_atom": -0.381, "structure_is_by_analogy": true}], "energy_above_that_mixture_meV_per_atom": 27}, "notes_on_the_results": {"notes": ["Through its 5 As, Hf shares edges with 2 Hf, 4 Ti, 4 Ni and 2 Pd, and corners with 4 Ti, 6 Ni and 2 Pd. Through its 5 As, Ti1 shares edges with 2 Hf, 2 Ti, 4 Ni and 2 Pd, and corners with 4 Hf, 4 Ti (Ti–As–Ti 134 to 135°) and 8 Ni. Through its 5 As, Ti2 shares edges with 2 Hf, 2 Ti, 5 Ni and 1 Pd, and corners with 4 Ti (Ti–As–Ti 134 to 135°), 5 Ni and 3 Pd. Through its 4 As, Ni1 shares edges with 1 Hf, 3 Ti and 2 Ni, and corners with 3 Hf, 3 Ti, 4 Ni (Ni–As–Ni 107 to 128°) and 4 Pd. Through its 4 As, Ni2 shares edges with 1 Hf, 3 Ti and 2 Pd, and corners with 3 Hf, 5 Ti and 8 Ni (Ni–As–Ni 104 to 128°). Through its 4 As, Ni3 shares edges with 2 Hf, 3 Ti and 2 Ni, and corners with 5 Ti, 6 Ni (Ni–As–Ni 101 to 128°) and 2 Pd. Through its 4 As, Pd shares edges with 2 Hf, 3 Ti and 2 Ni, and corners with 2 Hf, 3 Ti, 6 Ni and 2 Pd (Pd–As–Pd 98°).", "No lower state came from starting with parallel or opposed spins.", "It has no gap, as the valence and conduction bands overlap, by at least 0.28 eV.", "With spin–orbit coupling it has no gap, as the valence and conduction bands overlap by at least 0.26 eV. Without it there is none, as they overlap by at least 0.28 eV. The two overlaps come from different k-points, so a change in them needn't all be the coupling's."]}, "run_times": {"relaxation_and_ground_state": ["The learned potential PET-OMat, first guess at the structure, which DFT may not use (11 atoms): 10 s on 4 vCPUs (AMD EPYC).", "r²SCAN single point, 3 runs (11 atoms): from 22 s (224 k-points, light settings) to 39 s (48 k-points, spin-polarised) on 4 vCPUs, summing to 85 s.", "r²SCAN single point, 9 runs: from 13 s (11 atoms, 192 k-points, spin-polarised, light settings) to 54 s (22 atoms, 96 k-points, spin-polarised, light settings) on 16 vCPUs (AMD EPYC), summing to 3.6 min.", "r²SCAN relaxation (11 atoms, 216 k-points, 5 steps): 20 s on 16 vCPUs (AMD EPYC).", "r²SCAN single point with band energies, 3 runs (11 atoms, 270 k-points): from 14 s (bands at 34 k-points) to 52 s (bands at 1,165 k-points) on 16 vCPUs (AMD EPYC), summing to 95 s.", "r²SCAN single point with density of states (11 atoms, 96 k-points, 768-point k-mesh for the density of states): 21 s on 16 vCPUs (Intel Xeon).", "r²SCAN+SOC single point with density of states (11 atoms, 96 k-points, 768-point k-mesh for the density of states): 64 s on 16 vCPUs (AMD EPYC).", "r²SCAN+SOC single point with band energies (11 atoms, 96 k-points, bands at 15 k-points): 62 s on 16 vCPUs (Intel Xeon).", "Together these used 2.2 vCPU-hours."]}}